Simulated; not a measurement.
{"formula": "MgIn2SnAs4", "space_group": "I-42m", "property": "Seebeck coefficient against doping and temperature", "of": {"carriers": "electrons"}, "method": {"name": "Boltzmann equation at a constant relaxation time, on HSE06's bands with spin–orbit coupling, as our own script fitted them to its levels and r²SCAN's", "program": "The DFT code and BoltzTraP2 26.3.1", "known_error": "In our tests on 16 doped crystals with gaps under 1 eV in r²SCAN, it missed 66 measured coefficients by 20 μV/K in the median, and nine in ten by under 70."}, "notes": ["BoltzTraP2 interpolated the bands from 127 k-points that symmetry leaves distinct, and misses further points near the edges by about 1 meV.", "Each mass is that of one parabolic band with as many electrons and the same conductivity or Seebeck coefficient.", "The values without an axis are for grains of all orientations side by side.", "While one sign of carrier conducts, the coefficient depends on how the relaxation time changes with energy, and not on its length. The second set of values has scattering in proportion to the density of states, which in doped crystals missed measurements by more, nearly always falling short, and sometimes had the wrong sign.", "Doping only moves the Fermi level in the static crystal's bands, which is crude at 10²¹ per cm³. Phonon drag and polarons are left out, and whether the crystal can be so doped or so heated isn't calculated."], "caution": "Some of these results are doubtful; see the notes after them.", "values": {"net_doping_per_cm3": [1e+18, 1e+19, 1e+20, 1e+21], "seebeck_coefficient_microvolt_per_K": {"300 K": [-157, -48, null, null], "600 K": [-243, -94, null, null], "900 K": [-301, -136, null, null]}, "seebeck_coefficient_with_scattering_by_density_of_states_microvolt_per_K": {"300 K": [-108, -16, null, null], "600 K": [-181, -41, null, null], "900 K": [-232, -68, null, null]}, "seebeck_coefficient_by_axis_microvolt_per_K": {"a": {"300 K": [-157, -48, null, null], "600 K": [-244, -95, null, null], "900 K": [-302, -137, null, null]}, "c": {"300 K": [-157, -48, null, null], "600 K": [-243, -93, null, null], "900 K": [-300, -135, null, null]}}, "conductivity_over_relaxation_time_1e18_per_ohm_m_s": {"300 K": [0.38, 2.9, null, null], "600 K": [0.34, 2.8, null, null], "900 K": [0.31, 2.6, null, null]}, "conductivity_over_relaxation_time_by_axis_1e18_per_ohm_m_s": {"a": {"300 K": [0.39, 3.0, null, null], "600 K": [0.35, 2.8, null, null], "900 K": [0.31, 2.6, null, null]}, "c": {"300 K": [0.37, 2.8, null, null], "600 K": [0.33, 2.7, null, null], "900 K": [0.29, 2.5, null, null]}}, "undoped_seebeck_coefficient_microvolt_per_K": {"600 K": -534, "900 K": -342}, "undoped_seebeck_coefficient_with_scattering_by_density_of_states_microvolt_per_K": {"600 K": -698, "900 K": -454}, "undoped_seebeck_coefficient_by_axis_microvolt_per_K": {"a": {"600 K": -540, "900 K": -347}, "c": {"600 K": -522, "900 K": -332}}, "undoped_conductivity_over_relaxation_time_1e18_per_ohm_m_s": {"600 K": 0.00084, "900 K": 0.025}, "undoped_conductivity_over_relaxation_time_by_axis_1e18_per_ohm_m_s": {"a": {"600 K": 0.00085, "900 K": 0.025}, "c": {"600 K": 0.00081, "900 K": 0.024}}, "undoped_carriers_of_each_sign_per_cm3": {"600 K": 2100000000000000.0, "900 K": 6.9e+16}, "fermi_level_above_the_conduction_band_bottom_eV": {"300 K": [0.04, 0.22, null, null], "600 K": [0.0, 0.2, null, null], "900 K": [-0.07, 0.17, null, null]}, "conductivity_mass_in_electron_masses": {"300 K": [0.073, 0.096, null, null], "600 K": [0.082, 0.1, null, null], "900 K": [0.093, 0.11, null, null]}, "seebeck_mass_in_electron_masses": {"300 K": [0.065, 0.075, null, null], "600 K": [0.069, 0.078, null, null], "900 K": [0.074, 0.082, null, null]}, "highest_power_factor_over_relaxation_time_1e10_W_per_m_K2_s": {"300 K": 0.96, "600 K": 2.6, "900 K": 4.8}, "doping_at_that_power_factor_per_cm3": {"300 K": 1e+18, "600 K": 4e+18, "900 K": 6e+19}, "seebeck_coefficient_at_that_power_factor_microvolt_per_K": {"300 K": -134, "600 K": -137, "900 K": -69}, "with_a_coefficient_of_at_least_100_microvolt_per_K": {"highest_power_factor_over_relaxation_time_1e10_W_per_m_K2_s": {"900 K": 4.8}, "doping_at_that_power_factor_per_cm3": {"900 K": 1e+19}, "seebeck_coefficient_at_that_power_factor_microvolt_per_K": {"900 K": -130}}, "gap_of_these_bands_eV": 0.85}, "structure": {"cell": {"a": 6.075, "c": 12.02}, "sites": [["Mg", "2a", 0, 0, 0], ["In", "4d", 0, 0.5, 0.25], ["Sn", "2b", 0, 0, 0.5], ["As", "8i", 0.2493, 0.2493, 0.1229]], "relaxed_in": "r²SCAN+rVV10", "starting_structure": "a calculated one, made by putting other elements into a structure from the Materials Project or the Crystallography Open Database and relaxing it with the learned potential PET-OMat"}, "ground_state": {"method": "r²SCAN+rVV10", "program": "dft", "energy_above_hull_meV_per_atom": 0, "magnetic_order": "none"}, "notes_on_the_results": {"notes": ["The bands are r²SCAN's, corrected by a fit to HSE06's own levels at 39 k-points. Near the edges the fit misses a point that is left out of it by about 1 meV, on average.", "The bands have a gap of 0.85 eV, against a gap of 0.57 eV in r²SCAN with spin–orbit coupling. HSE06 was made self-consistent on a thin k-mesh, which can widen a narrow gap by about 0.05 eV.", "Within 0.3 eV of their bottom, the conduction bands have minima at Γ (one valley).", "The undoped values hang on the gap, and the coefficient above all on the assumption that electrons and holes have the same relaxation time. At 600 and 900 K they hold only for a perfect crystal, since a real one's defects can outnumber so few carriers. At 300 K the gap is too wide for the sums to give them.", "A null Seebeck coefficient at one doping is where the Fermi level would lie over 0.5 eV beyond the gap, which wasn't calculated.", "The highest power factor is sought among the dopings of 10¹⁷ to 10²¹ per cm³ that give the coefficient the carriers' own sign, and leave the Fermi level within 0.5 eV of the gap. At 900 K it is still rising at one of those limits. At 900 K its coefficient is under 100 μV/K in size, so the carriers' own conduction of heat would leave a poor thermoelectric.", "The remaining notes are on the crystal's structure and ground state.", "At its size, the gap in r²SCAN+rVV10 is typically 20 to 40% too narrow, by our tests, and can be under half the real one."]}, "run_times": {"this_property": ["r²SCAN single point, 2 runs (8 atoms): 7 s (75 k-points) and 7 s (200 k-points) on 4 vCPUs.", "r²SCAN single point with band energies, 2 runs (8 atoms, 5×5×5 k-mesh): 8 s (bands at 3 k-points) and 20 s (bands at 70 k-points) on 4 vCPUs.", "r²SCAN+SOC single point with band energies, 4 runs (8 atoms, 75 k-points): from 12 s (bands at 16 k-points) to 38 s (bands at 84 k-points) on 16 vCPUs (AMD EPYC), summing to 91 s.", "r²SCAN+SOC single point with band energies, 3 runs (8 atoms, 75 k-points): from 24 s (bands at 2 k-points) to 31 s (bands at 4 k-points) on 4 vCPUs (AMD EPYC), summing to 82 s.", "Gaussian-process model of a hybrid's correction to the bands, 3 runs: 2 s each on 4 vCPUs (AMD EPYC), summing to 6 s.", "HSE06+SOC single point with band energies, 2 runs (8 atoms, 16 k-points, light settings): 3.5 min (bands at 15 k-points) and 4.5 min (bands at 19 k-points) on 16 vCPUs (AMD EPYC).", "BoltzTraP2, band interpolation and Boltzmann transport (8 atoms, 12 bands, 127 irreducible k-points): 9 s on 4 vCPUs (AMD EPYC).", "BoltzTraP2, band interpolation and search for valleys (8 atoms, 12 bands, 127 irreducible k-points): 9 s on 4 vCPUs (AMD EPYC).", "Together these used 2.7 vCPU-hours."]}}